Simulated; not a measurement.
{"formula": "Rb2USe3S", "space_group": "Immm", "property": "relaxed structure and formation energy", "method": {"name": "r²SCAN+rVV10", "program": "dft", "known_error": "On compounds of Pa to Cm in our tests, with or without rVV10, it missed over 50 measured formation enthalpies by 0.07 to 0.08 eV per atom and 147 volumes by 2.2% on average. Its competing phases and elements may have used any of our builds. Put on one zero, their energies agreed within 0.13 meV per atom in nine of ten, but about one magnetic run in fifty ended in another state."}, "notes": ["A learned potential took the relaxation's first steps, and DFT finished it. No distortion of lower symmetry was looked for, except any that an order of spins or orbitals brings, so the crystal may be unstable against one.", "The values with spin–orbit coupling rest on a further run, with no atom moved. All the others leave it out. With Pa to Cm we haven't tested the coupling's effect on the formation energy against measurement, and it can differ much between functionals and between programs. The states at the Fermi level that it has with the coupling are averaged over about 0.1 eV.", "The hull is built from a list of measured and predicted phases of these elements, in the same method. Most of those were relaxed by a learned potential and then loosely by DFT, which in a few left the potential's cell as it was.", "In our tests the cohesive energies of Th to Cm missed by up to 1 eV per atom.", "A label such as Se1 counts that element's sites, in the structure's order.", "The formation energy is relative to bcc Rb, α-U, trigonal Se and orthorhombic S₈.", "Our list of phases has no other structure of this formula, so none was compared.", "Uranium has no stable isotope, so this crystal is radioactive.", "With spin–orbit coupling a gap in r²SCAN+rVV10 is usually too narrow, so it needn't be nearer the real one than the gap without."], "caution": "Some of these results are doubtful; see the notes after them.", "structure": {"cell": {"a": 5.138, "b": 5.391, "c": 17.019}, "sites": [["Rb", "4i", 0, 0, 0.3552], ["U", "2a", 0, 0, 0], ["Se", "2d", 0.5, 0, 0.5], ["Se", "4i", 0, 0, 0.1526], ["S", "2b", 0, 0.5, 0.5]], "relaxed_in": "r²SCAN+rVV10", "before_relaxation": {"source": "a calculated one from the Alexandria database", "space_group": "Immm", "cell": {"a": 5.179, "b": 5.455, "c": 17.455}, "sites": [["Rb", "4i", 0, 0, 0.3543], ["U", "2a", 0, 0, 0], ["Se", "2d", 0.5, 0, 0.5], ["Se", "4i", 0, 0, 0.15], ["S", "2b", 0, 0.5, 0.5]]}}, "values": {"formation_energy_eV_per_atom": -1.367, "energy_above_hull_meV_per_atom": 50, "cohesive_energy_eV_per_atom": 4.06, "band_gap_eV": 0.38, "gap_is_direct": true, "least_direct_gap_eV": 0.38, "density_g_per_cm3": 4.78, "volume_Å3_per_atom": 33.67, "magnetic_order": "none", "formation_energy_with_spin_orbit_eV_per_atom": -1.39, "band_gap_with_spin_orbit_eV": 0.0, "states_at_fermi_level_with_spin_orbit_per_eV_per_atom": 0.06, "dimensions_of_bonding": 3, "is_polar": false, "nearest_neighbours_Å": {"U–S": 2.57, "U–Se": 2.6, "Rb–Se": 3.45}, "neighbours": {"Rb": "7 Se (1 at 3.45, 2 at 3.56 and 4 at 3.73 Å) and 2 S at 3.65 Å", "U": "2 S at 2.57 Å and 4 Se (2 at 2.60 and 2 at 2.70 Å) [US₂Se₄ octahedron]", "Se1": "2 U at 2.70 Å (180° apart) and 4 Rb at 3.56 Å", "Se2": "1 U at 2.60 Å and 5 Rb (1 at 3.45 and 4 at 3.73 Å)", "S": "2 U at 2.57 Å (180° apart) and 4 Rb at 3.65 Å"}, "lowest_mixture_of_other_formulas": [{"formula": "Rb3USe4", "space_group": "P2/c", "share_of_atoms": 0.416, "formation_energy_eV_per_atom": -1.481, "structure_is_from": "Alexandria"}, {"formula": "RbUS3", "space_group": "Pm-3m", "share_of_atoms": 0.238, "formation_energy_eV_per_atom": -1.635, "structure_is_from": "Alexandria"}, {"formula": "RbU2Se6", "space_group": "Immm", "share_of_atoms": 0.195, "formation_energy_eV_per_atom": -1.368, "structure_is_by_analogy": true}, {"formula": "Rb2Se3", "space_group": "Cmc2_1", "share_of_atoms": 0.151, "formation_energy_eV_per_atom": -0.967, "structure_is_from": "the Materials Project"}], "energy_above_that_mixture_meV_per_atom": 50}, "notes_on_the_results": {"notes": ["With a gap as narrow as this crystal's, r²SCAN+rVV10 can put the wrong valley lowest, as it does in Ge.", "Through its 4 Se and 2 S, U shares corners with 4 U (U–S/Se–U 180°). That count leaves out Rb.", "No lower state came from starting with parallel or opposed spins.", "The band gap is direct, at the zone-boundary point k = (0.5, 0.5, 0). Here k is in the reciprocal axes of the conventional cell.", "With spin–orbit coupling any gap is at most 0.05 eV.", "In r²SCAN+rVV10, a gap as narrow as this crystal's is often half the real one, or less."]}, "run_times": {"relaxation_and_ground_state": ["The learned potential PET-OMat, first guess at the structure, which DFT may not use (7 atoms): 9 s on 4 vCPUs (Intel Xeon).", "r²SCAN+rVV10 single point, 9 runs: from 6 s (7 atoms, 72 k-points, light settings) to 24 s (7 atoms, 36 k-points, spin-polarised) on 4 vCPUs, summing to 1.8 min.", "r²SCAN+rVV10 single point, 3 runs (14 atoms, spin-polarised, light settings): from 8 s to 10 s (both of those: 36 k-points) on 16 vCPUs (AMD EPYC), summing to 28 s.", "r²SCAN+rVV10 relaxation (7 atoms, 72 k-points, 6 steps): 2.5 min on 4 vCPUs (Intel Xeon).", "r²SCAN+rVV10 single point with band energies (7 atoms, 120 k-points, bands at 106 k-points): 12 s on 16 vCPUs (Intel Xeon).", "r²SCAN+rVV10 single point with band energies, 2 runs (7 atoms, 120 k-points): 18 s (bands at 15 k-points) and 23 s (bands at 24 k-points) on 4 vCPUs (Intel Xeon).", "r²SCAN+rVV10+SOC single point with band energies (7 atoms, 64 k-points, bands at 11 k-points): 8 s on 16 vCPUs (AMD EPYC).", "r²SCAN+rVV10+SOC single point with density of states (7 atoms, 72 k-points, 576-point k-mesh for the density of states): 59 s on 16 vCPUs (AMD EPYC).", "Together these used 49 vCPU-minutes."]}}